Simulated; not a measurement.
{"formula": "AlSe", "space_group": "P6_3/mmc", "property": "Bader charges", "method": {"name": "r²SCAN+rVV10, with Bader's analysis of the density", "program": "our DFT code", "known_error": "In our tests on over 100 crystals, our DFT code's and VASP's mean charges of an element differed by 0.01 e in the median, and by about 0.3 e at most, in perchlorates, where our DFT code's match a calculation with all the electrons."}, "notes": ["A Bader charge is not an oxidation state: in a salt it's usually smaller, and in an alloy it also counts how the atoms share the space.", "Our own script averages the atoms' charges, and gives any maximum of the density on a bond between two like atoms of a non-metal or metalloid to those atoms.", "The remaining notes are on the crystal's structure and ground state.", "The gap in r²SCAN+rVV10 is typically 20 to 30% too narrow, by our tests."], "caution": "Some of these results are doubtful; see the notes after them.", "values": {"mean_charges_e": {"Al": null, "Se": -1.49}, "mean_basin_volumes_Å3": {"Al": 9.5, "Se": 37.3}, "electrons_outside_the_atoms_per_formula_unit": null}, "structure": {"cell": {"a": 3.746, "c": 16.481}, "sites": [["Al", "4f", "1/3", "2/3", 0.1718], ["Se", "4f", "1/3", "2/3", 0.6023]], "relaxed_in": "r²SCAN+rVV10", "starting_structure": "a calculated one from the Alexandria database"}, "ground_state": {"method": "r²SCAN+rVV10", "program": "our DFT code", "energy_above_hull_meV_per_atom": 11, "magnetic_order": "none"}, "notes_on_the_results": {"notes": ["The density has maxima away from the nuclei, whose 0.37 electrons per formula unit belong to no atom.", "Some are so faint that a small change of the density could remove them. Al has +1.87 e with them and about +1.49 without, so its charge is not settled.", "The basins leave out 7% of the cell, where the density is under 0.001 electrons per bohr³ or belongs to no atom."]}, "run_times": {"this_property": ["Our DFT code, r²SCAN+rVV10 single point with Bader charges (8 atoms, 300 k-points): 24 s on 4 vCPUs (AMD EPYC)."]}}